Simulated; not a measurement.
{"title": "CF₄ breaking its C–F bond, on bare Si(111), with adatoms and rest atoms (2×2)", "sort": "an etchant's dissociation", "process": "chemical etching, by neutral molecules or atoms in a vacuum, with no ions, light or solvent", "equation": "the surface + CF₄(g) → CF₃ (on 1 Si) + F (on 1 Si), with the surface's Si49–Si61 parted", "notation": "A star marks an atom that is bound to the rest of the solid, a dot a dangling bond, and (g) one molecule or atom in the gas.", "surface": "bare Si(111), with adatoms and rest atoms (2×2).", "molecules": ["CF₄, carbon tetrafluoride"], "series": [{"series": "A molecule breaks one of its bonds on a bare surface (the surface: bare Si(111), with adatoms and rest atoms (2×2))", "what_changes": "the etchant", "here": "CF₄"}, {"series": "A molecule breaks one of its bonds on a bare surface (the etchant: CF₄)", "what_changes": "the surface and its site", "here": "bare Si(111), with adatoms and rest atoms (2×2)"}], "method": {"slab": "The slab was cut from the bulk crystal, with 3 bilayers, adatoms on T4 sites and an H-capped back. The lowest bilayer and its H are held. For this record DFT relaxed all but the 36 held atoms of the slab's 87 (Si₇₅H₁₂), in a periodic cell of 13.31 by 13.31 Å at 120° (1.54 nm²) that is 27.5 Å high.", "dft": "Plane-wave PAW DFT, with a cutoff of 570 eV (around which the plane waves fade out), a 2×2 mesh of k-points shifted from Γ by 0.5 and 0.5 of a step, Gaussian smearing of 0.01 eV and a dipole correction. Each gas is one molecule in a box, at the same cutoff. Structures were converged on r²SCAN+rVV10's own forces, to 0.03 eV/Å unless a doubt says otherwise, by our optimiser, in which a learned potential only chooses the next point. Each energy is then a single point with a search for lower electronic states, magnetic ones included. The values in HSE06-D3(BJ), rev-vdW-DF2 and RPBE are such single points on r²SCAN+rVV10's structures, and not those methods' own minima or saddles. RPBE has no dispersion term, so can put a state that dispersion binds, as it does a large adsorbed molecule, far too high.", "search": "Paths were searched with the potential PET-MAD (PET-MAD-S 1.6, learned from r²SCAN without spin), with D3(BJ) added. From 4 choices of reacting atoms it relaxed 112 poses with the bonds half made, tried to climb from 16 of them to saddles, and drove the bonds from 10 other starts, and found 21 paths, repeats included. The choices were of these sorts: with only F drawn to Si; with F drawn to Si and C to Si. 3 of the lowest paths were then tried in DFT. The record gives one that runs downhill from the gas if there is one, and otherwise the lowest, preferring those without side reactions. Each saddle has a negative curvature in DFT, and was followed down on both sides. A lower path, or another reaction altogether, may exist. Any barrier between the gas and the path's start wasn't searched for in DFT. Beside those counts, a second search from 40 new starts, with another learned potential, offered DFT no further path. The lowest product was sought from poses of the whole gas, and then by 435 relaxations in another learned potential, with the fragments set down at random sites or as in like cases' products. DFT relaxed 3 of the forms that those searches gave, and 1 more, built by rule from this or like cases' products. The times that are listed leave out those searches' runs on the potentials.", "zero_point_terms": "They are harmonic, from the vibrations of 14 atoms at and around the reacting bonds, with all the others held.", "warnings": "The optimiser's points go through the program's interface for dynamics, which can warn of a trajectory's energy whenever the search jumps to an unrelated structure. A real change of electronic state at a given structure shows against its single point, and is then listed as a doubt."}, "known_errors": ["This sort of step hasn't been checked against measurements. Where 17 saddles from the same search were set against experiments, mostly for small molecules on silicon and metals, r²SCAN+rVV10's energy from the gas was off by 0.38 eV on average (70% of their mean size), and too low in 16.", "In a random 44 steps with a whole barrier, a harder search from another seed moved that by a mean 0.04 eV (3%), and lowered no highest saddle by over 0.05 eV, but in two it found only a barrier 0.3 or 0.5 eV (5 or 48%) higher. Of eight with a partial or stray path, it lowered one by 1.05 eV (75% of those barriers' mean). Of 11 with no barrier, it gave a saddle in one. ", "Energies are electronic ones, extrapolated to no smearing, with no zero-point, thermal or entropy terms and no spin–orbit coupling. They hold for this slab and coverage, and the slab's size wasn't varied for this case.", "The usual search tries only some starts, at nearby pairs of sites, so for a dissociation it can miss a much easier route, such as an attack from another side or by a farther atom."], "doubts": ["Some of these results are doubtful; see the notes after them."], "reacting_bonds": {"mechanism_searched": "One C–F bond parts. The halves were drawn towards open atoms of the surface, but are free to end anywhere, or to part further.", "site_and_mechanism": "with F drawn to Si and C to Si", "bonds_to_break": ["F89–C88"], "pairs_that_the_search_drew_together": ["Si62–F89", "Si73–C88"]}, "outcome": "One saddle was found on the path. The lowest product found with no other bond of the gas parted is CF₃ (on 1 Si) + F (on 1 Si).", "values": [{"quantity": "barrier", "definition": "The energy of the saddle less that of the adsorbed complex. The path itself starts 0.30 eV above the latter, and no barrier between those two was calculated.", "eV": {"r²SCAN+rVV10": 1.54, "HSE06-D3(BJ)": 1.77, "rev-vdW-DF2": 1.51, "RPBE": 1.56}, "agreement": "The slab's 3 methods with dispersion span 0.26 eV, or 17% of r²SCAN+rVV10's value.", "zero_point_term_to_add_eV": {"r²SCAN+rVV10": -0.05}}, {"quantity": "saddle's energy from the gas", "definition": "The energy of the saddle less that of the reactants apart. It's negative where the saddle lies below the gas's level.", "eV": {"r²SCAN+rVV10": 1.32, "HSE06-D3(BJ)": 1.6, "rev-vdW-DF2": 1.32, "RPBE": 1.69}, "agreement": "The slab's 3 methods with dispersion agree on the sign, and span 0.28 eV, or 21% of r²SCAN+rVV10's value. RPBE, without dispersion, has the same sign as r²SCAN+rVV10.", "zero_point_term_to_add_eV": {"r²SCAN+rVV10": -0.04}}, {"quantity": "reverse barrier", "definition": "The energy of the saddle less that of the path's end.", "eV": {"r²SCAN+rVV10": 3.46, "HSE06-D3(BJ)": 3.57, "rev-vdW-DF2": 3.31, "RPBE": 3.1}, "agreement": "The slab's 3 methods with dispersion span 0.26 eV, or 8% of r²SCAN+rVV10's value.", "zero_point_term_to_add_eV": {"r²SCAN+rVV10": -0.04}}, {"quantity": "largest rise", "definition": "Each method's own largest rise from one state to a later one, between the reactants and the products, among the states that it calculated. In r²SCAN+rVV10 it's from the adsorbed complex to the saddle.", "eV": {"r²SCAN+rVV10": 1.54, "HSE06-D3(BJ)": 1.77, "rev-vdW-DF2": 1.51, "RPBE": 1.69}, "agreement": "The slab's 3 methods with dispersion span 0.26 eV, or 17% of r²SCAN+rVV10's value.", "zero_point_term_to_add_eV": {"r²SCAN+rVV10": -0.05}}, {"quantity": "adsorption energy", "definition": "The energy of the adsorbed complex less that of the reactants apart. It's negative where the gas binds, before it reacts. Only places near the reacting sites were searched.", "eV": {"r²SCAN+rVV10": -0.22, "HSE06-D3(BJ)": -0.16, "rev-vdW-DF2": -0.19, "RPBE": 0.13}, "agreement": "The slab's 3 methods with dispersion agree on the sign, and span 0.06 eV, or 27% of r²SCAN+rVV10's value. RPBE, without dispersion, has the opposite sign to r²SCAN+rVV10.", "zero_point_term_to_add_eV": {"r²SCAN+rVV10": 0.01}}, {"quantity": "reaction energy", "definition": "The energy of the path's end less that of the reactants apart. It's negative where the step releases energy. The product is the minimum in which this path ends, and may not be the lowest.", "eV": {"r²SCAN+rVV10": -2.15, "HSE06-D3(BJ)": -1.97, "rev-vdW-DF2": -1.99, "RPBE": -1.41}, "agreement": "The slab's 3 methods with dispersion agree on the sign, and span 0.18 eV, or 8% of r²SCAN+rVV10's value. RPBE, without dispersion, has the same sign as r²SCAN+rVV10.", "zero_point_term_to_add_eV": {"r²SCAN+rVV10": 0.0}}, {"quantity": "reaction energy to the lowest product found", "definition": "The energy of the same bond's splitting, to the lowest product of a separate search over sites and conformers, which a learned potential proposed and DFT relaxed. No path to that product was calculated. This case's series take this value. In it C88 is bonded to F91, F90, F92 and Si67; F89 is bonded to Si73.", "eV": {"r²SCAN+rVV10": -3.06, "HSE06-D3(BJ)": -2.96, "rev-vdW-DF2": -2.87, "RPBE": -2.41}, "agreement": "The slab's 3 methods with dispersion agree on the sign, and span 0.19 eV, or 6% of r²SCAN+rVV10's value. RPBE, without dispersion, has the same sign as r²SCAN+rVV10."}], "rate_constants": {"about": "log₁₀ of rates in s⁻¹ over one saddle at one site, by harmonic transition-state theory. Each takes its method's energies, and r²SCAN+rVV10's quantum vibrations of the atoms that the zero-point terms cover, with those under 50 cm⁻¹ raised to that. The spread is that of the methods with dispersion. It isn't the whole error, since tunnelling, other paths, anharmonic motion and the other atoms' entropy are left out. None is given where a barrier is too low for the theory, or from a molecule that the method binds by under 3kT. They haven't been checked against measurements, and aren't rates of growth or etching.", "tables": [{"of": "From the gas over the saddle. It's for a free site and an ideal gas at 1 Torr, and holds while adsorbed molecules mostly desorb again. None is given where they would mostly fill the site.", "rates": [{"celsius": 25, "log10_per_second": {"r²SCAN+rVV10": -19.6, "HSE06-D3(BJ)": -24.5, "rev-vdW-DF2": -19.7, "RPBE": -25.9}, "spread_in_decades": 4.9}, {"celsius": 250, "log10_per_second": {"r²SCAN+rVV10": -9.8, "HSE06-D3(BJ)": -12.5, "rev-vdW-DF2": -9.8, "RPBE": -13.4}, "spread_in_decades": 2.7}, {"celsius": 600, "log10_per_second": {"r²SCAN+rVV10": -4.3, "HSE06-D3(BJ)": -6.0, "rev-vdW-DF2": -4.3, "RPBE": -6.5}, "spread_in_decades": 1.7}]}, {"of": "From the adsorbed complex over the saddle. The molecule can desorb instead, so this doesn't rank gases by how readily they react.", "rates": [{"celsius": 25, "log10_per_second": {"r²SCAN+rVV10": -13.0, "HSE06-D3(BJ)": -16.9, "rev-vdW-DF2": -12.5, "RPBE": null}, "spread_in_decades": 4.4}, {"celsius": 250, "log10_per_second": {"r²SCAN+rVV10": -2.0, "HSE06-D3(BJ)": -4.2, "rev-vdW-DF2": -1.7, "RPBE": null}, "spread_in_decades": 2.5}]}, {"of": "Backwards from the path's end over the saddle.", "rates": [{"celsius": 25, "log10_per_second": {"r²SCAN+rVV10": -44.7, "HSE06-D3(BJ)": -46.5, "rev-vdW-DF2": -42.1, "RPBE": -38.5}, "spread_in_decades": 4.4}, {"celsius": 250, "log10_per_second": {"r²SCAN+rVV10": -19.5, "HSE06-D3(BJ)": -20.5, "rev-vdW-DF2": -18.1, "RPBE": -16.0}, "spread_in_decades": 2.4}, {"celsius": 600, "log10_per_second": {"r²SCAN+rVV10": -6.1, "HSE06-D3(BJ)": -6.7, "rev-vdW-DF2": -5.2, "RPBE": -4.0}, "spread_in_decades": 1.5}]}]}, "notes": ["DFT's first path had its top at +1.32 eV from the reactants apart in r²SCAN+rVV10, well above the potential's. So the search was repeated, and DFT tried paths that had been cut as too high in the potential. That gave a path whose saddles and end reach +1.27 eV, and whose end, which may be no minimum or may have reacted further, lies at -3.06 eV. It was less sound or not clearly better, so this record gives the first. The first's end lies at -2.15 eV.", "HSE06-D3(BJ)'s values are less sure, since the program warned of the saddle (dispersion reference change)."], "states": {"about": "All of these are r²SCAN+rVV10's, unless a key names another method. An atom's number is its place in the cell, and a bonded neighbour is any atom within about 1.3 times the sum of the covalent radii, which at a saddle can be a mere contact. Energies count from the surface before the step, with any arriving gas far away. An imaginary wavenumber is from DFT's curvature along a direction that the optimiser's model gave, so its size is a lower limit. Stiff vibrations are the harmonic ones above 1300 cm⁻¹, of the atoms around the reacting bonds alone. Bader's charges are left out where their basins were doubtful, and on a slab with covalent bonds between like atoms, where their signs can mislead. Löwdin's are on another scale, and are too positive by the electrons that their orbitals miss, as their mean shows. Atoms' moments are Hirshfeld's. A slab's gap and edges are those of the whole thin slab at its k-points, surface states and underside included, so they aren't the material's own. Those points omit Γ, so they can overstate even the slab's gap, and serve only to compare states. Where a molecule has no bound empty level, its LUMO is a state of its box. The dipole is the whole cell's, and is positive where its positive end is on top.", "in_order": [{"state": "the surface before the step", "is": "a minimum", "bonded_neighbours_Å": {"Si62": "Si59 2.35, Si51 2.35, Si50 2.35", "Si73": "Si49 2.40, Si64 2.47, Si61 2.47, Si65 2.47"}, "loewdin_charges_e": {"Si62": -0.18, "Si73": 0.15, "mean of all atoms": 0.04}, "gap_eV": {"r²SCAN+rVV10": 0.81, "HSE06-D3(BJ)": 1.13}, "band_edges_from_the_vacuum_eV": {"r²SCAN+rVV10": {"highest_filled": -5.11, "lowest_empty": -4.31}, "HSE06-D3(BJ)": {"highest_filled": -5.25, "lowest_empty": -4.11}}, "dipole_e_Å": -0.2}, {"state": "the arriving gas", "is": "a molecule of CF₄", "lengths_Å": {"F89–C88": 1.32}, "bonded_neighbours_Å": {"C88": "F90 1.32, F89 1.32, F92 1.32, F91 1.32", "F89": "C88 1.32"}, "loewdin_charges_e": {"C88": 1.2, "F89": -0.23, "mean of all atoms": 0.06}, "homo_lumo_gap_eV": {"r²SCAN+rVV10": 10.81, "HSE06-D3(BJ)": 11.9}}, {"state": "the adsorbed complex", "is": "a minimum off the path, the lowest that was found with the gas whole, which may lie at another site", "energy_eV": -0.22, "lengths_Å": {"F89–C88": 1.33, "F89–Si71": 3.61, "F91–Si70": 3.63}, "bonded_neighbours_Å": {"Si70": "Si54 2.39, Si58 2.40, Si55 2.40, Si74 2.47", "Si71": "Si56 2.39, Si55 2.40, Si59 2.40, Si75 2.47", "C88": "F90 1.32, F91 1.33, F92 1.33, F89 1.33", "F89": "C88 1.33", "F91": "C88 1.33"}, "loewdin_charges_e": {"Si70": 0.07, "Si71": 0.07, "C88": 1.18, "F89": -0.22, "F91": -0.22, "mean of all atoms": 0.05}, "gap_eV": {"r²SCAN+rVV10": 0.81, "HSE06-D3(BJ)": 1.14}, "dipole_e_Å": -0.16}, {"state": "the path's start", "is": "a minimum", "energy_eV": 0.08, "lengths_Å": {"F89–C88": 1.33, "Si62–F89": 4.19, "Si73–C88": 4.54}}, {"state": "the saddle", "is": "a saddle", "energy_eV": 1.32, "lengths_Å": {"F89–C88": 1.71, "Si62–F89": 1.87, "Si73–C88": 4.88}, "imaginary_wavenumber_per_cm": 679, "stiff_vibrations_per_cm": [1374, 1382], "bonded_neighbours_Å": {"Si62": "F89 1.87, Si50 2.32, Si51 2.32, Si59 2.32", "Si73": "Si61 2.51, Si65 2.51, Si64 2.51, Si49 2.56", "C88": "F91 1.29, F90 1.29, F92 1.29, F89 1.71", "F89": "C88 1.71, Si62 1.87"}, "loewdin_charges_e": {"Si62": 0.45, "Si73": 0.05, "C88": 1.1, "F89": -0.36, "mean of all atoms": 0.04}, "moments_muB": {"cell": 2.0, "Si73": 0.31, "Si75": 0.22, "C88": 0.14, "Si65": 0.11}, "gap_eV": {"r²SCAN+rVV10": 0.1, "HSE06-D3(BJ)": 0.28}, "dipole_e_Å": 0.25}, {"state": "the path's end", "is": "a minimum", "energy_eV": -2.15, "lengths_Å": {"F89–C88": 4.01, "Si62–F89": 1.61, "Si73–C88": 3.35}, "bonded_neighbours_Å": {"Si62": "F89 1.61, Si51 2.34, Si50 2.34, Si59 2.34", "Si73": "Si61 2.42, Si49 2.44, Si65 2.49, Si64 2.49", "C88": "F92 1.35, F90 1.35, F91 1.37, Si61 1.97", "F89": "Si62 1.61"}, "loewdin_charges_e": {"Si62": 0.71, "Si73": 0.03, "C88": 0.68, "F89": -0.47, "mean of all atoms": 0.05}, "gap_eV": {"r²SCAN+rVV10": 0.63, "HSE06-D3(BJ)": 0.95}, "dipole_e_Å": -0.48, "other_bonds_since_the_reactants": "Si61–C88 formed, and Si49–Si61 parted"}]}, "structures": {"about": "Positions in Å of the reacting groups and the atoms that hold them, with the vacuum along +z. The minima and saddles are r²SCAN+rVV10's. The slab is periodic in its plane, so two bonded atoms may be printed a cell apart.", "the path's start": "Si49 4.45 -3.85 13.38; Si50 4.46 -0.02 13.89; Si51 1.11 1.93 13.88; Si59 1.12 -1.95 13.89; Si61 2.39 -3.88 14.53; Si62 2.22 -0.01 14.51; Si64 5.48 -5.64 14.52; Si65 5.50 -2.08 14.52; Si73 4.45 -3.86 15.95; C88 4.09 0.07 18.20; F89 5.19 0.03 17.46; F90 3.40 1.16 17.89; F91 3.35 -1.00 17.95; F92 4.42 0.11 19.48", "the saddle": "Si49 4.45 -3.85 13.38; Si50 4.49 -0.02 13.86; Si51 1.08 1.95 13.87; Si59 1.09 -1.96 13.87; Si61 2.38 -3.88 14.52; Si62 2.23 0.00 14.38; Si64 5.48 -5.64 14.52; Si65 5.52 -2.08 14.52; Si73 4.45 -3.85 15.94; C88 1.50 -0.36 17.68; F89 2.35 0.01 16.24; F90 0.67 0.61 17.81; F91 0.95 -1.51 17.46; F92 2.43 -0.39 18.57", "the path's end": "Si49 4.93 -3.85 13.30; Si50 4.47 -0.02 13.84; Si51 1.15 1.93 13.86; Si59 1.12 -1.93 13.89; Si61 2.10 -3.88 14.92; Si62 2.25 -0.01 14.59; Si64 5.57 -5.70 14.48; Si65 5.60 -2.02 14.49; Si73 4.40 -3.85 15.67; C88 1.20 -3.80 16.67; F89 2.26 0.04 16.21; F90 1.48 -2.65 17.33; F91 -0.17 -3.87 16.60; F92 1.57 -4.81 17.49"}, "notes_on_the_results": {"doubts": ["The (2×2) pattern is a model of the real face's larger 7×7 reconstruction.", "By the path's end, Si49–Si61 parted too. The search didn't ask for that, and the energies include it.", "The total spin changes between the path's start and the saddle. The crossing between the spin states wasn't calculated, and may lie higher or slow the step.", "The total spin changes between the saddle and the path's end. The crossing between the spin states wasn't calculated, and may lie higher or slow the step."]}, "run_times": ["search for the step's paths with the learned potential PET-MAD and D3(BJ) (92 atoms): 2,226 s on 16 vCPUs (AMD EPYC).", "starts for a second search with the learned potential PET-MAD and D3(BJ) (92 atoms): 308 s on 8 vCPUs (AMD EPYC).", "searches for saddles and their ends with a learned potential, and not DFT (92 atoms): 71 s on one shared H100.", "r²SCAN+rVV10 relaxation, with the learned potential PET-MAD choosing the steps, 10 runs (87 to 92 atoms): 95 to 1,432 s each on 16 vCPUs (AMD EPYC, AMD EPYC 9755, Intel Xeon).", "r²SCAN+rVV10 single point, with a search for lower electronic states, 23 runs (87 to 92 atoms): 131 to 3,564 s each on 16 vCPUs (AMD EPYC, AMD EPYC 9755, Intel Xeon, Intel Xeon 6975P-C).", "r²SCAN+rVV10 relaxation of a molecule in the DFT code, with the learned potential PET-MAD choosing the steps (5 atoms): 15 s on 8 vCPUs (AMD EPYC).", "r²SCAN+rVV10 single point of a molecule in the DFT code, with a search for lower electronic states (5 atoms): 16 s on 8 vCPUs (AMD EPYC).", "r²SCAN+rVV10 search for saddles and their ends in the DFT code, with the learned potential PET-MAD choosing the steps, 4 runs (92 atoms): 2,506 to 12,561 s each on 16 vCPUs (AMD EPYC, Intel Xeon).", "rev-vdW-DF2 single point, with a search for lower electronic states, 2 runs (87 to 92 atoms): 175 to 247 s each on 16 vCPUs (AMD EPYC 9755, Intel Xeon Platinum 8488C).", "RPBE single point, with a search for lower electronic states, 2 runs (87 to 92 atoms): 148 to 163 s each on 16 vCPUs (AMD EPYC 9755, Intel Xeon).", "HSE06-D3(BJ) single point, with a search for lower electronic states (92 atoms): 21 s on one H100.", "rev-vdW-DF2 single point of a molecule in the DFT code, with a search for lower electronic states (5 atoms): 10 s on 8 vCPUs (AMD EPYC).", "RPBE single point of a molecule in the DFT code, with a search for lower electronic states (5 atoms): 5 s on 8 vCPUs (AMD EPYC).", "HSE06-D3(BJ) single point of a molecule in the DFT code, with a search for lower electronic states (5 atoms): 13 s on 8 vCPUs (AMD EPYC).", "HSE06-D3(BJ) single point, with a search for lower electronic states (87 atoms): 433 s on 16 vCPUs (AMD EPYC).", "rev-vdW-DF2 single points on 3 structures in the DFT code, with a search for lower electronic states, 2 runs (92 atoms): 418 to 747 s each on 16 vCPUs (AMD EPYC, AMD EPYC 9755).", "RPBE single points on 3 structures in the DFT code, with a search for lower electronic states, 2 runs (92 atoms): 310 to 591 s each on 16 vCPUs (AMD EPYC, AMD EPYC 9755).", "HSE06-D3(BJ) single points on 3 structures in the DFT code, with a search for lower electronic states, 2 runs (92 atoms): 61 to 81 s each on one H100.", "r²SCAN+rVV10 force constants by finite differences in the DFT code, 7 runs (87 to 92 atoms): 579 to 5,761 s each on 16 vCPUs (AMD EPYC, Intel Xeon).", "r²SCAN+rVV10 force constants by finite differences in the DFT code (5 atoms): 65 s on 8 vCPUs (AMD EPYC).", "search for the step's higher paths with the learned potential PET-MAD and D3(BJ) (92 atoms): 1,546 s on 16 vCPUs (AMD EPYC)."]}